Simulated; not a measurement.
{"formula": "YRh2Pt3", "space_group": "Cmmm", "property": "optical response and colour of a metal", "method": {"name": "r²SCAN", "program": "dft", "known_error": "In our tests on 21 metals, its reflectance near 633 nm missed the measured one by 4 percentage points in the median, but by 19 to 28 in copper, TiN and AuAl₂, and in an earlier test by 38 in VN."}, "notes": ["The spectrum is that of independent particles, without local fields or spin–orbit coupling. The free electrons' damping isn't calculated, but taken as 0.1 eV. The transitions between bands are smeared by 0.1 eV, and their lifetimes, which would smooth peaks and dips, are left out.", "A reflectance is a flat surface's at normal incidence, and the colour is that of its mirror reflection in daylight. They and ε are means over polarisations. The film is free-standing and has that mean ε, and the sunlight is AM1.5G. The sphere is far smaller than the wavelength, and a value for a range is a mean over photon energy.", "The lowest plasmon is taken as the first energy at which ε₁ rises through zero with an ε₂ under 2, or under 5 if that zero is sharp. The strongest peak of energy loss can lie far higher. Over 8 eV ε₁ often grazes zero, so the plasmon can be many eV wide, and another zero could have counted. Its energy hasn't been tested against measurement."], "values": {"unscreened_plasma_energy_of_free_electrons_eV": 5.16, "least_unscreened_plasma_energy_over_polarisations_eV": 4.54, "polarisation_of_plasmon_and_onset": "along c", "lowest_plasmon_eV": 21.69, "interband_onset_eV": null, "reflectance_percent": {"450 nm": 60, "550 nm": 64, "633 nm": 68, "650 nm": 69}, "permittivity_at_633_nm": {"ε1": -13, "ε2": 22}, "interband_ε2": {"0.5 eV": 102, "0.75 eV": 74, "1 eV": 67, "1.25 eV": 38, "1.5 eV": 32, "2 eV": 21, "3 eV": 14, "5 eV": 7.3}, "plasmonic_quality_−ε1/ε2_at_633_nm": 0.58, "colour_CIELAB": {"L*": 84, "a*": 2, "b*": 4, "C*": 4}, "sunlight_absorbed_by_an_opaque_piece_percent": 30, "daylight_through_a_10_nm_film_percent": 22, "width_of_hyperbolic_range_eV": 0.0, "absorption_of_a_small_sphere_in_water_um2_per_um3": {"400 to 700 nm": 14, "700 to 1350 nm": 3.2}, "mean_interband_ε2_from_800_to_2500_nm": 60}, "structure": {"cell": {"a": 5.206, "b": 9.169, "c": 4.38}, "sites": [["Y", "2a", 0, 0, 0], ["Pt", "2c", 0.5, 0, 0.5], ["Pt", "4i", 0, 0.3306, 0], ["Rh", "4f", 0.25, 0.25, 0.5]], "relaxed_in": "r²SCAN", "starting_structure": "a guess, made by putting other elements into a known structure and scaling its cell"}, "ground_state": {"method": "r²SCAN", "program": "dft", "energy_above_hull_meV_per_atom": 75, "magnetic_order": "none"}, "notes_on_the_results": {"notes": ["The free electrons' plasma energy is 5.16 eV (4.9 along a, 4.5 along b and 5.9 along c). The plasmon is given for light polarised along c, where the crystal conducts best. That polarisation's ε₁ first rises through zero at 7.74 eV, but with an ε₂ of 2.5 that is too damped to count as a plasmon. With such a loss a zero counts only if its width is under a fifth of its energy, and this one's width is 3.09 eV. The lowest zero that is sharp, or has little loss, is the plasmon at 21.69 eV.", "For light polarised along c, the ε₂ of the transitions between bands is already over 1 at 0.3 eV, the lowest energy that is looked at, so no onset is given. A clear window, in which it stays under 1 just above the plasmon, is looked for only where the plasmon lies under 5 eV.", "At 633 nm, depending on the polarisation, it reflects 66% along a, 64% along b and 73% along c, a contrast of 9 points.", "The absorption of a small sphere of it in water has no strong, clear peak between 0.5 and 5 eV, but rises to 75 μm² per μm³ by 5 eV. The sphere's plasmon needs ε₁ near −3.5 and a small ε₂.", "From 7.74 eV to 8 eV, the highest that is looked at, ε₁ is negative for one polarisation and positive for another. But to count as hyperbolic it has to be larger in size than ε₂ in both, and no such range is 0.05 eV wide. Within that stretch it comes nearest at 7.96 eV, where ε is −0.82 + 3.6i along a, −0.49 + 3.0i along b and 0.23 + 2.8i along c."]}, "run_times": {"this_property": ["r²SCAN single point with independent-particle optics (6 atoms, 640 k-points, 320-point k-mesh for the optics, 113 bands, k·p interpolation between the k-points): 73 s on 4 vCPUs (AMD EPYC)."]}}